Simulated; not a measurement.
{"series": "Core levels after a step on several surfaces: first OMe is adsorbed alone; and in this step it breaks at its C–H bond", "what_changes": "the surface", "about": "These values are gathered from the members' own records, and the series may have further members that aren't given here. A pair of members is compared in the methods that have both. The methods disagree on it if two put it in opposite orders, each by more than any stated margin, and it's otherwise too close to tell if one is within that margin. Signs are counted likewise. A percentage is null where the mean size is within the margin. Agreement between methods doesn't show that they're right.", "quantities": [{"quantity": "O 1s binding energy from the Fermi level, in eV", "methods_and_checks": ["Plane-wave PAW DFT in VASP 6.6.1, as the difference of total energies with and without a core hole, corrected on a surface for the hole's periodic images. Each functional takes the same structure, which r²SCAN+rVV10 in our DFT code relaxed, mostly from a learned potential's proposal. Each element's binding energies are tied to one measured line, so the functionals' agreement on their size shows little, and it's their changes between members that test them. The runs have a frozen core, and on our test molecules r²SCAN's 2p shifts of Al, Si, P and S were on average 6 to 7% larger than all-electron PySCF's, by up to 0.6 eV, and some metals' were off by as large a share or more. A small shift whose initial- and final-state parts nearly cancel can be off by a larger one. A member with unlike atoms of an element gives the sort that its note names. Unless the quantity names an element, that atom can be of another element from one member to the next, as the one that binds comes first. Outside metals each face has its own zero, its vacuum level, so a change of binding energy between faces includes that of their potentials, and spectra wouldn't show it as it stands. Members can differ in their site and coverage, and their own records have the known errors."], "members": [{"member": "bare Al(111)", "note": "1s of O in CH2O, bonded to C, and to 2 Al of the surface; its sort is unchecked against measurements", "r²SCAN": 531.89, "RPBE": 531.85, "PBEsol": 532.05}, {"member": "bare Co(0001)", "note": "1s of O in CH2O, bonded to C, and to 3 Co of the surface", "r²SCAN": 531.24, "RPBE": 531.35, "PBEsol": 531.54}, {"member": "bare Ir(111)", "note": "1s of O in CH2O, bonded to C, and to 2 Ir of the surface", "r²SCAN": 530.47, "RPBE": 530.6, "PBEsol": 530.78}, {"member": "bare Mo(110)", "note": "1s of O in CH2O, bonded to C, and to 2 Mo of the surface", "r²SCAN": 531.21, "RPBE": 531.26, "PBEsol": 531.44}, {"member": "bare Pt(111)", "note": "1s of O in CH2O, bonded to C, and to 2 Pt of the surface; its own record has a doubt", "r²SCAN": 530.24, "RPBE": 530.35, "PBEsol": 530.53}, {"member": "bare Rh(111)", "note": "1s of O in CH2O, bonded to C, and to 2 Rh of the surface", "r²SCAN": 530.46, "RPBE": 530.56, "PBEsol": 530.74}, {"member": "bare Ru(0001)", "note": "1s of O in CH2O, bonded to C, and to 2 Ru of the surface", "r²SCAN": 530.59, "RPBE": 530.7, "PBEsol": 530.88}, {"member": "bare Ta(110)", "note": "1s of O in CH2O, bonded to C, and to 2 Ta of the surface", "r²SCAN": 531.48, "RPBE": 531.52, "PBEsol": 531.69}], "agreement": {"margin": 0.1, "all methods": {"on_each_member's_sign": {"agree": 8, "disagree": 0}, "on_each_pair's_order": {"agree": 25, "disagree": 0, "too_close_to_tell": 3}}, "RPBE against r²SCAN": {"on_each_member's_sign": {"agree": 8, "disagree": 0}, "on_each_pair's_order": {"agree": 25, "disagree": 0, "too_close_to_tell": 3}, "mean_difference": 0.0762, "mean_absolute_difference_as_percent_of_the_mean_size": 0.0, "mean_absolute_difference_in_changes_between_members_as_percent_of_their_mean_size": 8.8}, "PBEsol against r²SCAN": {"on_each_member's_sign": {"agree": 8, "disagree": 0}, "on_each_pair's_order": {"agree": 25, "disagree": 0, "too_close_to_tell": 3}, "mean_difference": 0.259, "mean_absolute_difference_as_percent_of_the_mean_size": 0.0, "mean_absolute_difference_in_changes_between_members_as_percent_of_their_mean_size": 8.6}}}, {"quantity": "C 1s binding energy from the Fermi level, in eV", "methods_and_checks": ["Plane-wave PAW DFT in VASP 6.6.1, as the difference of total energies with and without a core hole, corrected on a surface for the hole's periodic images. Each functional takes the same structure, which r²SCAN+rVV10 in our DFT code relaxed, mostly from a learned potential's proposal. Each element's binding energies are tied to one measured line, so the functionals' agreement on their size shows little, and it's their changes between members that test them. The runs have a frozen core, and on our test molecules r²SCAN's 2p shifts of Al, Si, P and S were on average 6 to 7% larger than all-electron PySCF's, by up to 0.6 eV, and some metals' were off by as large a share or more. A small shift whose initial- and final-state parts nearly cancel can be off by a larger one. A member with unlike atoms of an element gives the sort that its note names. Unless the quantity names an element, that atom can be of another element from one member to the next, as the one that binds comes first. Outside metals each face has its own zero, its vacuum level, so a change of binding energy between faces includes that of their potentials, and spectra wouldn't show it as it stands. Members can differ in their site and coverage, and their own records have the known errors."], "members": [{"member": "bare Al(111)", "note": "1s of C in CH2O, bonded to 2 H and O, and to Al of the surface; its sort is unchecked against measurements", "r²SCAN": 284.86, "RPBE": 284.85, "PBEsol": 284.96}, {"member": "bare Co(0001)", "note": "1s of C in CH2O, bonded to 2 H and O, and to Co of the surface", "r²SCAN": 284.45, "RPBE": 284.59, "PBEsol": 284.69}, {"member": "bare Ir(111)", "note": "1s of C in CH2O, bonded to 2 H and O, and to Ir of the surface", "r²SCAN": 284.32, "RPBE": 284.4, "PBEsol": 284.46}, {"member": "bare Mo(110)", "note": "1s of C in CH2O, bonded to 2 H and O, and to 2 Mo of the surface", "r²SCAN": 285.27, "RPBE": 285.3, "PBEsol": 285.4}, {"member": "bare Pt(111)", "note": "1s of C in CH2O, bonded to 2 H and O, and to Pt of the surface; its own record has a doubt", "r²SCAN": 284.54, "RPBE": 284.59, "PBEsol": 284.63}, {"member": "bare Rh(111)", "note": "1s of C in CH2O, bonded to 2 H and O, and to Rh of the surface", "r²SCAN": 284.43, "RPBE": 284.49, "PBEsol": 284.54}, {"member": "bare Ru(0001)", "note": "1s of C in CH2O, bonded to 2 H and O, and to Ru of the surface", "r²SCAN": 284.26, "RPBE": 284.33, "PBEsol": 284.4}, {"member": "bare Ta(110)", "note": "1s of C in CH2O, bonded to 2 H and O, and to 2 Ta of the surface", "r²SCAN": 285.24, "RPBE": 285.27, "PBEsol": 285.36}], "agreement": {"margin": 0.1, "all methods": {"on_each_member's_sign": {"agree": 8, "disagree": 0}, "on_each_pair's_order": {"agree": 22, "disagree": 0, "too_close_to_tell": 6}}, "RPBE against r²SCAN": {"on_each_member's_sign": {"agree": 8, "disagree": 0}, "on_each_pair's_order": {"agree": 22, "disagree": 0, "too_close_to_tell": 6}, "mean_difference": 0.0562, "mean_absolute_difference_as_percent_of_the_mean_size": 0.0, "mean_absolute_difference_in_changes_between_members_as_percent_of_their_mean_size": 11.0}, "PBEsol against r²SCAN": {"on_each_member's_sign": {"agree": 8, "disagree": 0}, "on_each_pair's_order": {"agree": 22, "disagree": 0, "too_close_to_tell": 6}, "mean_difference": 0.134, "mean_absolute_difference_as_percent_of_the_mean_size": 0.0, "mean_absolute_difference_in_changes_between_members_as_percent_of_their_mean_size": 10.3}}}, {"quantity": "shift from the substrate's own line, of a surface atom that the species has changed, in eV", "methods_and_checks": ["Plane-wave PAW DFT in VASP 6.6.1, as the difference of total energies with and without a core hole, corrected on a surface for the hole's periodic images. Each functional takes the same structure, which r²SCAN+rVV10 in our DFT code relaxed, mostly from a learned potential's proposal. Each element's binding energies are tied to one measured line, so the functionals' agreement on their size shows little, and it's their changes between members that test them. The runs have a frozen core, and on our test molecules r²SCAN's 2p shifts of Al, Si, P and S were on average 6 to 7% larger than all-electron PySCF's, by up to 0.6 eV, and some metals' were off by as large a share or more. A small shift whose initial- and final-state parts nearly cancel can be off by a larger one. A member with unlike atoms of an element gives the sort that its note names. Unless the quantity names an element, that atom can be of another element from one member to the next, as the one that binds comes first. Outside metals each face has its own zero, its vacuum level, so a change of binding energy between faces includes that of their potentials, and spectra wouldn't show it as it stands. Members can differ in their site and coverage, and their own records have the known errors."], "members": [{"member": "bare Al(111)", "note": "2p3/2 of surface Al bonded to 8 Al, and to O of the species; its sort is unchecked against measurements", "r²SCAN": 0.47, "RPBE": 0.48, "PBEsol": 0.48}, {"member": "bare Co(0001)", "note": "2p3/2 of surface Co bonded to 9 Co, and to C and O of the species; its own record has a doubt", "r²SCAN": 0.0, "RPBE": -0.01, "PBEsol": -0.03}, {"member": "bare Ir(111)", "note": "4f7/2 of surface Ir bonded to 9 Ir, and to C of the species", "r²SCAN": -0.36, "RPBE": -0.35, "PBEsol": -0.35}, {"member": "bare Mo(110)", "note": "3d5/2 of surface Mo bonded to 10 Mo, and to O of the species", "r²SCAN": -0.05, "RPBE": -0.07, "PBEsol": -0.06}, {"member": "bare Pt(111)", "note": "4f7/2 of surface Pt bonded to 9 Pt, and to C of the species; its own record has a doubt", "r²SCAN": 0.39, "RPBE": 0.32, "PBEsol": 0.29}, {"member": "bare Rh(111)", "note": "3d5/2 of surface Rh bonded to H and 9 Rh, and to C of the species", "r²SCAN": -0.14, "RPBE": -0.16, "PBEsol": -0.19}, {"member": "bare Ru(0001)", "note": "3d5/2 of surface Ru bonded to H and 9 Ru, and to C of the species", "r²SCAN": -0.33, "RPBE": -0.31, "PBEsol": -0.31}, {"member": "bare Ta(110)", "note": "4f7/2 of surface Ta bonded to 10 Ta, and to O of the species", "r²SCAN": 0.74, "RPBE": 0.68, "PBEsol": 0.68}], "agreement": {"margin": 0.1, "all methods": {"on_each_member's_sign": {"agree": 6, "disagree": 0, "too_close_to_tell": 2}, "on_each_pair's_order": {"agree": 24, "disagree": 0, "too_close_to_tell": 4}}, "RPBE against r²SCAN": {"on_each_member's_sign": {"agree": 6, "disagree": 0, "too_close_to_tell": 2}, "on_each_pair's_order": {"agree": 24, "disagree": 0, "too_close_to_tell": 4}, "mean_difference": -0.0175, "mean_absolute_difference_as_percent_of_the_mean_size": 8.9, "mean_absolute_difference_in_changes_between_members_as_percent_of_their_mean_size": 8.1}, "PBEsol against r²SCAN": {"on_each_member's_sign": {"agree": 6, "disagree": 0, "too_close_to_tell": 2}, "on_each_pair's_order": {"agree": 24, "disagree": 0, "too_close_to_tell": 4}, "mean_difference": -0.0262, "mean_absolute_difference_as_percent_of_the_mean_size": 11.7, "mean_absolute_difference_in_changes_between_members_as_percent_of_their_mean_size": 10.4}}}]}